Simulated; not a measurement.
{"formula": "OsBr2Cl6", "space_group": "P2_1/c", "property": "relaxed structure and formation energy", "method": {"name": "r²SCAN+rVV10", "program": "dft", "known_error": "On layered crystals in our tests, it missed measured formation enthalpies by 0.08 eV per atom and volumes by 1.9% on average. Its competing phases and elements may have used any of our builds. Put on one zero, their energies agreed within 0.13 meV per atom in nine of ten, but about one magnetic run in fifty ended in another state."}, "notes": ["DFT took every step of the relaxation. No distortion of lower symmetry was looked for, except any that an order of spins or orbitals brings, so the crystal may be unstable against one.", "The values with spin–orbit coupling rest on a further run, with no atom moved and the spins started along c. All the others leave it out.", "The hull is built from a list of measured and predicted phases of these elements, in the same method. Most of those were relaxed by a learned potential and then loosely by DFT, which in a few left the potential's cell as it was.", "In our tests the cohesive energies of 22 transition metals missed by 0.4 eV per atom on average, and a compound carries its elements' errors in proportion.", "A label such as Cl1 counts that element's sites, in the structure's order.", "The formation energy is relative to hcp Os, solid Br₂ and Cl₂ molecules.", "Our list of phases has no other structure of this formula, so none was compared.", "Its gap is called direct or indirect in the zone of the magnetic cell, which is twice as large as the crystal's primitive cell and folds its bands.", "Without a U, the gap in r²SCAN+rVV10 of a compound with moments on an open d shell can be several times too narrow.", "With spin–orbit coupling a gap in r²SCAN+rVV10 is usually too narrow, so it needn't be nearer the real one than the gap without.", "The magnetic orders were compared without spin–orbit coupling, which is strong on Os, and can change which is lowest.", "r²SCAN+rVV10 can choose the wrong magnetic order, or give one to a crystal that really has none."], "caution": "Some of these results are doubtful; see the notes after them.", "structure": {"cell": {"a": 8.017, "b": 8.474, "c": 10.085, "beta": 133.41}, "sites": [["Os", "2a", 0, 0, 0], ["Br", "4e", 0.187, 0.0807, 0.4652], ["Cl", "4e", 0.2037, 0.6073, 0.7904], ["Cl", "4e", 0.166, 0.2444, 0.142], ["Cl", "4e", 0.3019, 0.5513, 0.5284]], "relaxed_in": "r²SCAN+rVV10", "before_relaxation": {"source": "a calculated one from the Alexandria database", "space_group": "P2_1/c", "cell": {"a": 7.617, "b": 9.274, "c": 10.836, "beta": 125.8}, "sites": [["Os", "2a", 0, 0, 0], ["Br", "4e", 0.1639, 0.1105, 0.415], ["Cl", "4e", 0.1543, 0.5766, 0.7517], ["Cl", "4e", 0.183, 0.2216, 0.0972], ["Cl", "4e", 0.2915, 0.5924, 0.5172]]}}, "values": {"formation_energy_eV_per_atom": -0.429, "energy_above_hull_meV_per_atom": 52, "cohesive_energy_eV_per_atom": 2.59, "band_gap_eV": 0.68, "gap_is_direct": true, "least_direct_gap_eV": 0.68, "density_g_per_cm3": 3.76, "volume_Å3_per_atom": 27.65, "magnetic_order": "antiferromagnetic", "kind_of_order_is_decided_in_this_method": true, "net_moment_μB_per_formula_unit": 0.0, "formation_energy_with_spin_orbit_eV_per_atom": -0.431, "band_gap_with_spin_orbit_eV": 0.56, "dimensions_of_bonding": 2, "is_polar": false, "nearest_neighbours_Å": {"Os–Cl": 2.27, "Br–Cl": 2.41}, "neighbours": {"Os": "6 Cl (2 at 2.27 and 4 at 2.34 Å) [OsCl₆ octahedron]", "Br": "2 Cl at 2.41 and 2.45 Å (177° apart)", "Cl1": "1 Os at 2.34 Å and 1 Br at 2.45 Å (Os–Cl–Br 108°)", "Cl2": "1 Os at 2.34 Å and 1 Br at 2.41 Å (Os–Cl–Br 113°)", "Cl3": "1 Os at 2.27 Å"}, "lowest_mixture_of_other_formulas": [{"formula": "OsCl5", "space_group": "P-1", "share_of_atoms": 0.667, "formation_energy_eV_per_atom": -0.674, "structure_is_from": "OQMD"}, {"formula": "Br2Cl", "space_group": "P-1", "share_of_atoms": 0.333, "formation_energy_eV_per_atom": -0.093, "structure_is_from": "our own calculations"}], "energy_above_that_mixture_meV_per_atom": 52, "lower_form_from_a_second_start": {"space_group": "P2_1/c", "cell": {"a": 6.101, "b": 9.853, "c": 9.508, "beta": 122.57}, "sites": [["Os", "2a", 0, 0, 0], ["Br", "4e", 0.1809, 0.1279, 0.4426], ["Cl", "4e", 0.0736, 0.5676, 0.7596], ["Cl", "4e", 0.2923, 0.1796, 0.1289], ["Cl", "4e", 0.3302, 0.6343, 0.5397]]}}, "notes_on_the_results": {"notes": ["The crystal's relaxation moved far from the starting structure.", "The strongest bonds, judged by their lengths, form layers, and the shortest contact between those is Cl–Cl at 3.57 Å.", "Started from a learned potential's guess instead, DFT relaxes the crystal into another form, with space group P2_1/c and 26.76 Å³ per atom, which is 11 meV per atom lower, and which the energy above the hull doesn't count. That form is antiferromagnetic, with moments of up to 1.06 μB within atomic spheres.", "Neighbours in that form: Os has 6 Cl (2 at 2.27, 2 at 2.34 and 2 at 2.35 Å) [OsCl₆ octahedron]. Br has 2 Cl at 2.43 and 2.44 Å (179° apart). Cl1 has 1 Os at 2.35 Å and 1 Br at 2.44 Å (Os–Cl–Br 111°). Cl2 has 1 Os at 2.34 Å and 1 Br at 2.43 Å (Os–Cl–Br 112°). Cl3 has 1 Os at 2.27 Å.", "In that form the strongest bonds, judged by their lengths, form layers, and the shortest contact between those is Cl–Cl at 3.28 Å.", "The other values and the later notes are of the crystal, and not of that form.", "Its band edges weren't searched for again with spin–orbit coupling, so its gap with that may be too wide."]}, "run_times": {"relaxation_and_ground_state": ["The learned potential PET-MAD, first guess at the structure, which DFT may not use (18 atoms): 19 s on 4 vCPUs (AMD EPYC).", "r²SCAN+rVV10 single point, 28 runs (spin-polarised): from 7 s (18 atoms, 24 k-points, light settings) to 37 s (18 atoms, 96 k-points) on 16 vCPUs, summing to 8.0 min.", "r²SCAN+rVV10 single point, 2 runs (18 atoms, 24 k-points, light settings): 13 to 17 s each on 4 vCPUs (Intel Xeon).", "r²SCAN+rVV10 relaxation, 10 runs (spin-polarised): from 16 s (18 atoms, 3×3×3 k-mesh, 2 steps) to 2.1 min (36 atoms, 40 k-points, 6 steps) on 16 vCPUs, summing to 7.4 min.", "r²SCAN+rVV10 single point with band energies, 3 runs (36 atoms, spin-polarised): from 47 s (18 k-points, bands at 11 k-points) to 1.8 min (48 k-points, bands at 69 k-points) on 16 vCPUs (Intel Xeon), summing to 3.7 min.", "r²SCAN+rVV10+SOC single point with band energies (36 atoms, 18 k-points, bands at 11 k-points): 2.5 min on 16 vCPUs (AMD EPYC).", "Together these used 5.8 vCPU-hours."]}}